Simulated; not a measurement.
{"formula": "La5GaAl2", "space_group": "I4/mcm", "property": "plasma frequency and Fermi velocity", "method": {"name": "r²SCAN", "program": "The DFT code and BoltzTraP2 26.3.1", "known_error": "In our tests on 28 metals, its plasma frequencies missed the measured ones by 13% in the median and were mostly too high, most of all in the magnets Fe and FeSn, at 1.7 and 2.6 times the measured."}, "notes": ["BoltzTraP2 interpolated the bands from 726 irreducible k-points. The sums over the Fermi surface are at 300 K, without spin–orbit coupling. The plasma frequency is Drude's, unscreened. All electrons are taken to have one mean free path λ, which isn't calculated. Correlations that make electrons heavier are left out.", "These are the figures of the magnetic order that is given, and can change much with that order."], "caution": "The crystal's structure or ground state is in some doubt; see the notes after the results.", "structure": {"cell": {"a": 8.678, "c": 12.796}, "sites": [["La", "4c", 0, 0, 0], ["La", "16l", 0.1726, 0.6726, 0.1543], ["Ga", "4a", 0, 0, 0.25], ["Al", "8h", 0.3816, 0.8816, 0]], "relaxed_in": "r²SCAN", "starting_structure": "a calculated one from the Alexandria database"}, "values": {"plasma_frequency_eV": 2.13, "rms_fermi_velocity_1e5_m_per_s": 2.55, "resistivity_times_mean_free_path_1e-16_ohm_m2": 30.2, "lowest_plasma_frequency_eV": 1.71, "highest_plasma_frequency_eV": 2.79, "resistivity_times_mean_free_path_along_best_axis_1e-16_ohm_m2": 19.7, "resistivity_times_mean_free_path_along_worst_axis_1e-16_ohm_m2": 41.3, "spin_polarisation_of_current_percent": 11}, "ground_state": {"method": "r²SCAN", "program": "dft", "energy_above_hull_meV_per_atom": 33, "magnetic_order": "ferromagnetic"}, "notes_on_the_results": {"notes": ["The plasma frequency is 1.71 eV in the ab plane and 2.79 along c, with a root mean square of 2.13.", "The resistivity times λ is 41.3 × 10⁻¹⁶ Ω m² in the ab plane and 19.7 along c, with a harmonic mean of 30.2.", "The mean plasma frequency is 1.58 eV for the majority spin and 1.43 eV for the minority spin, which add in squares. In these sums the two spins have 0.49 and 0.32 states per eV and atom, with root-mean-square velocities of 2.44 and 2.71 × 10⁵ m/s. With one relaxation time, the current's spin polarisation is 11%, in favour of the majority spin.", "The remaining notes are on the crystal's structure and ground state.", "The crystal's relaxation moved far from the starting structure.", "DFT often gives a metal weak moments that the real one lacks, so this one's may not be real."]}, "run_times": {"this_property": ["r²SCAN single point with band energies, 9 runs (16 atoms, 200 k-points, spin-polarised): from 46 s (bands at 27 k-points) to 2.5 min (bands at 320 k-points) on 16 vCPUs (AMD EPYC), summing to 16 min.", "BoltzTraP2, band interpolation and Boltzmann transport, 5 runs (16 atoms): from 5 s (23 bands, 50 irreducible k-points) to 15 s (23 bands, 726 irreducible k-points) on 4 vCPUs (AMD EPYC), summing to 37 s.", "Together these used 4.3 vCPU-hours."]}}